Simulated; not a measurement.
{"formula": "AgNbS3", "space_group": "Cmcm", "property": "orbital make-up of the electronic states", "method": {"name": "r²SCAN, with Löwdin's projections of the states", "program": "our DFT code", "known_error": "In our tests on 61 crystals, our DFT code and VASP agreed within 0.05 eV on a centre and 1 point on a share nine times in ten, but another choice of orbitals often changes a share by 10 to 60% of itself, and typically moves a centre by 0.1 eV, or by 0.3 for an early metal's d and 0.7 for a metal's p."}, "notes": ["Our DFT code projects the states on free atoms' orbitals, made orthogonal by Löwdin's method, and our own script averages over energy, so counts and shares are approximate.", "A shell's centre is the mean energy of the middle 80% of its filled states, over all its element's atoms, and its marks are the means around their 10% and 90% points. Its count includes its share of the bonds, so a formally empty shell has one too.", "Energies are from the Fermi level, and states are counted down to −12 eV, or −17 for Nb 4d and S 3p. A shell may have gaps between its marks, so its centre is a mean and needn't be a level. Weight in a distant band can pull a mark far out, and the centre too.", "Densities of states are of both spins, and are converged to about 5%, except beside narrow peaks and in dips. Those at the Fermi level are averaged over about 0.1 eV, so beside a steep edge they take in its tail.", "The rest of the states lies in shells that aren't named, such as most elements' outer s, or in no orbital, as between the atoms. Most metals' empty p shells aren't projected on, so their neighbours' counts and shares take in part of that weight.", "The remaining notes are on the crystal's structure and ground state.", "r²SCAN puts Cu's and Ag's filled d levels too high, so such a compound's gap is typically 0.6 to 1.1 eV too narrow, and can close."], "structure": {"cell": {"a": 3.393, "b": 14.121, "c": 7.798}, "sites": [["Ag", "4a", 0, 0, 0], ["Nb", "4c", 0, 0.2629, 0.25], ["S", "4c", 0, 0.8977, 0.25], ["S", "8f", 0, 0.3269, 0.5703]], "relaxed_in": "r²SCAN", "starting_structure": "a calculated one from the Open Quantum Materials Database"}, "values": {"filled_shells": {"Ag 4d": {"electrons_per_atom": 9.8, "centre_eV": -3.82, "lower_mark_eV": -5.2, "upper_mark_eV": -2.3}, "Nb 4d": {"electrons_per_atom": 3.8, "centre_eV": null, "lower_mark_eV": null, "upper_mark_eV": -1.4}, "S 3p": {"electrons_per_atom": 4.5, "centre_eV": -3.71, "lower_mark_eV": -6.2, "upper_mark_eV": -1.3}}, "states_at_the_fermi_level_per_eV_per_atom": 0.024, "mean_states_per_eV_per_atom_in_ranges_from_the_fermi_level": {"−1.5 to 0 eV": 0.39, "−0.3 to 0 eV": 0.028, "0 to 0.3 eV": 0.036, "0 to 1.5 eV": 0.27}, "shares_at_the_fermi_level_percent": {"S 3p": 42, "Nb 4d": 39, "Ag 4d": 8, "the rest": 11}, "states_at_the_fermi_level_per_eV_per_atom_of_its_element": {"Ag 4d": 0.01, "Nb 4d": 0.046, "S 3p": 0.016}}, "ground_state": {"method": "r²SCAN", "program": "our DFT code", "energy_above_hull_meV_per_atom": 2, "magnetic_order": "none"}, "notes_on_the_results": {"notes": ["Part of Nb 4d lies far down, among the s bands, which pull its lower mark down to −10.5 eV, and can pull its centre too, which comes out at −4.01 eV, so neither is given as a value.", "Within 1.5 eV of the Fermi level the density of states, per eV and atom and averaged over about 0.1 eV, is highest (0.82) at the lower end of that range. Within 1.5 eV of the Fermi level it is lowest (0.019) at −0.05 eV."]}, "run_times": {"this_property": ["Our DFT code, r²SCAN single point with density of states (10 atoms, 605 k-points, 3,600-point k-mesh for the density of states): 36 s on 16 vCPUs (AMD EPYC)."]}}